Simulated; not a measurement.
{"formula": "SrNi4Sn2", "space_group": "I4/mcm", "property": "plasma frequency and Fermi velocity", "method": {"name": "r²SCAN", "program": "The DFT code and BoltzTraP2 26.3.1", "known_error": "In our tests on 28 metals, its plasma frequencies missed the measured ones by 13% in the median and were mostly too high, most of all in the magnets Fe and FeSn, at 1.7 and 2.6 times the measured."}, "notes": ["BoltzTraP2 interpolated the bands from 1470 irreducible k-points. The sums over the Fermi surface are at 300 K, without spin–orbit coupling. The plasma frequency is Drude's, unscreened. All electrons are taken to have one mean free path λ, which isn't calculated. Correlations that make electrons heavier are left out."], "structure": {"cell": {"a": 7.839, "c": 7.718}, "sites": [["Sr", "4a", 0, 0, 0.25], ["Ni", "16l", 0.1345, 0.6345, 0.1615], ["Sn", "8h", 0.3392, 0.8392, 0]], "relaxed_in": "r²SCAN", "starting_structure": "a calculated one from the Materials Project"}, "values": {"plasma_frequency_eV": 3.36, "rms_fermi_velocity_1e5_m_per_s": 3.32, "resistivity_times_mean_free_path_1e-16_ohm_m2": 15.4, "lowest_plasma_frequency_eV": 3.12, "highest_plasma_frequency_eV": 3.79, "resistivity_times_mean_free_path_along_best_axis_1e-16_ohm_m2": 11.0, "resistivity_times_mean_free_path_along_worst_axis_1e-16_ohm_m2": 19.2}, "ground_state": {"method": "r²SCAN", "program": "dft", "energy_above_hull_meV_per_atom": 17, "magnetic_order": "none"}, "notes_on_the_results": {"notes": ["The plasma frequency is 3.12 eV in the ab plane and 3.79 along c, with a root mean square of 3.36. On their own k-mesh, these sums have 0.66 states per eV and atom at the Fermi level.", "The resistivity times λ is 19.2 × 10⁻¹⁶ Ω m² in the ab plane and 11.0 along c, with a harmonic mean of 15.4."]}, "run_times": {"this_property": ["r²SCAN single point with band energies (14 atoms, 192 k-points, bands at 40 k-points): 26 s on 4 vCPUs (AMD EPYC).", "r²SCAN single point with band energies, 9 runs (14 atoms, 192 k-points): from 13 s (bands at 94 k-points) to 51 s (bands at 550 k-points) on 16 vCPUs (AMD EPYC), summing to 4.8 min.", "BoltzTraP2, band interpolation and Boltzmann transport, 5 runs (14 atoms): from 4 s (9 bands, 40 irreducible k-points) to 18 s (10 bands, 1,470 irreducible k-points) on 4 vCPUs (AMD EPYC), summing to 36 s.", "Together these used 82 vCPU-minutes."]}}